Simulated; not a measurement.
{"formula": "Ba2GdMoO6", "space_group": "C2/m", "property": "dielectric response", "method": {"name": "r²SCAN+U (U = 2.7 eV on Mo) finite displacements for the vibrations and the Born charges, by forces and Berry phases, and HSE06 perturbation theory for the electronic permittivity, at 0 K, in its magnetic order and averaged over that order's domains", "program": "dft", "known_error": "In our tests of this method on magnetic insulators in which HSE06 gave a value, most of them with a U, the electronic permittivity was typically 5% from the measured one (12 crystals, whose mean errors reached 10%), and the static one typically 7% (15, many measured at room temperature, whose mean errors reached 21%), but no tested crystal had a moment on a 4d or 5d metal."}, "notes": ["Perturbation theory here doesn't take r²SCAN with spin, so the electronic permittivity is HSE06's, on the same structure.", "The indices and the reflectance, at normal incidence, hold well below the gap and above the vibrations, and the polarisability is by Clausius and Mossotti's relation. A single permittivity is a mean over directions, and the single index and the reflectance follow from the mean electronic permittivity. The principal indices are listed lowest first, and the birefringence is their spread.", "Tensors have x along a and y in the plane of a and b, and a Born tensor is that of the atom at its site's listed position, with a row for each direction of the field. An element's sites are numbered in the structure's order.", "The listed frequencies are harmonic, at Γ and transverse, with each degenerate set given once. Stability away from Γ wasn't calculated.", "The remaining notes are on the crystal's structure and ground state.", "The gap in r²SCAN+U may be too narrow, but a U on Mo or W can also open a gap in a crystal that is really a metal.", "r²SCAN+U can choose the wrong magnetic order, or give one to a crystal that really has none."], "caution": "Some of these results are doubtful; see the notes after them.", "values": {"static_permittivity": 38.4, "electronic_permittivity": 4.63, "ionic_permittivity": 33.8, "refractive_index": 2.15, "principal_refractive_indices": [2.138, 2.157, 2.159], "birefringence": 0.021, "reflectance_below_the_gap": 0.133, "electronic_polarisability_Å3_per_formula_unit": 19.8, "static_permittivity_tensor": [[48.3, 0, 2.0], [0, 32.2, 0], [2.0, 0, 34.8]], "electronic_permittivity_tensor": [[4.58, 0, 0.02], [0, 4.66, 0], [0.02, 0, 4.65]], "born_charges_e": [{"site": "Ba", "mean": 2.73, "tensor": [[2.79, 0, 0.04], [0, 2.77, 0], [-0.03, 0, 2.64]]}, {"site": "Gd", "mean": 5.01, "tensor": [[4.91, 0, -0.21], [0, 5.04, 0], [0.33, 0, 5.06]]}, {"site": "Mo", "mean": 6.68, "tensor": [[7.49, 0, 0.19], [0, 6.23, 0], [0.11, 0, 6.33]]}, {"site": "O1", "mean": -2.82, "tensor": [[-1.95, 0, -0.02], [0, -4.72, 0], [-0.05, 0, -1.78]]}, {"site": "O2", "mean": -2.93, "tensor": [[-5.07, 0, -0.23], [0, -1.88, 0], [-0.26, 0, -1.85]]}, {"site": "O3", "mean": -2.83, "tensor": [[-1.98, 0, 0.22], [0, -1.81, 0], [0.12, 0, -4.7]]}], "infrared_active_frequencies_cm-1": [95, 107, 118, 153, 164, 167, 196, 217, 226, 306, 320, 323, 480, 485, 533], "permittivity_that_each_adds": [7.06, 3.32, 2.4, 4.88, 5.44, 4.95, 0.16, 0.23, 0.0, 0.78, 1.02, 1.0, 0.82, 0.81, 0.92], "other_optical_frequencies_cm-1": [21, 64, 101, 103, 105, 132, 317, 321, 340, 537, 552, 788], "highest_polar_longitudinal_frequency_cm-1": 744}, "structure": {"cell": {"a": 8.336, "b": 8.566, "c": 5.948, "beta": 134.45}, "sites": [["Ba", "4g", 0, 0.2516, 0], ["Gd", "2c", 0, 0, 0.5], ["Mo", "2d", 0, 0.5, 0.5], ["O", "4h", 0, 0.2642, 0.5], ["O", "4i", 0.2419, 0, 0.438], ["O", "4i", 0.2963, 0, 0.0289]], "relaxed_in": "r²SCAN+U (U = 2.7 eV on Mo)", "starting_structure": "a calculated one from the Materials Project"}, "ground_state": {"method": "r²SCAN+U", "program": "dft", "energy_above_hull_meV_per_atom": 0, "magnetic_order": "antiferromagnetic"}, "notes_on_the_results": {"notes": ["Of the 33.8 that the ions add to the mean permittivity, 7.06 comes from the vibration at 95 cm⁻¹ (kinetic energy 52% Ba, 29% O and 10% Mo), 5.44 from that at 164 cm⁻¹ (55% O and 42% Gd) and 4.95 from that at 167 cm⁻¹ (61% O and 38% Gd). The polar vibrations' mean frequency, weighted by what each adds and taken over inverse squares, is 134 cm⁻¹.", "The lowest optical vibration's kinetic energy is 93% O, and the highest one's 100% O.", "The lowest vibration at Γ, at 21 cm⁻¹, is too near zero to tell whether the crystal would distort.", "Where the gap without exact exchange is narrow or closed, as it is here, HSE06's electronic permittivity can be far off.", "The structure's symmetry forbids piezoelectricity.", "For comparison, the crystal was relaxed again and calculated wholly in PBEsol, with a U of 4.38 eV on Mo. Its volume there is 2.2% smaller, and its space group is P-1. Its gap on the k-mesh is then 0.84 eV. That gives a mean electronic permittivity of 5.45 and a static one of 40.3, with the lowest vibration at 38 cm⁻¹. That relaxation, and any run in PBEsol with phonons or Berry phases, count in this record's times, but not in its values.", "The remaining notes are on the crystal's structure and ground state.", "The crystal's relaxation began in space group P-1 with 10 atoms in the primitive cell, and ended within 0.03 Å of the higher symmetry of space group C2/m."]}, "run_times": {"this_property": ["r²SCAN+U finite-difference Γ-point phonons with their ground state (20 atoms, 72 k-points, spin-polarised): 27 min on 16 vCPUs (Intel Xeon).", "r²SCAN+U single point with Berry-phase polarisation, 31 runs (20 atoms, 245 k-points, spin-polarised): 46 s to 4.2 min each on 16 vCPUs, summing to 69 min.", "HSE06 single point (20 atoms, 36 k-points, spin-polarised): 29 min on 16 vCPUs (Intel Xeon).", "HSE06 DFPT permittivity and Born charges with their ground state (20 atoms, 36 k-points, further k-points of its own for the field's response, spin-polarised): 25 min on 32 vCPUs (Intel Xeon).", "PBEsol+U single point, 4 runs (20 atoms, spin-polarised): from 13 s (24 k-points, light settings) to 19 s (36 k-points) on 4 vCPUs (AMD EPYC), summing to 66 s.", "PBEsol+U single point (20 atoms, 192 k-points, spin-polarised): 26 s on 16 vCPUs (AMD EPYC).", "PBEsol+U search for the lowest filling of the orbitals, 2 runs (20 atoms, 8 k-points, spin-polarised, light settings): 14 s to 2.6 min each on 4 vCPUs (AMD EPYC).", "PBEsol+U relaxation, 2 runs (20 atoms, spin-polarised): 34 s (150 k-points, 2 steps) and 1.9 min (64 k-points, 18 steps) on 16 vCPUs (AMD EPYC).", "PBEsol+U single point with band energies, 3 runs (20 atoms, 150 k-points, spin-polarised): from 17 s (bands at 36 k-points) to 50 s (bands at 243 k-points) on 16 vCPUs (AMD EPYC), summing to 89 s.", "PBEsol+U DFPT Γ-point phonons, permittivity and Born charges with their ground state (20 atoms, 72 k-points, further k-points of its own for the field's response, spin-polarised): 2.3 min on 16 vCPUs (AMD EPYC).", "Together these used 49 vCPU-hours."]}}